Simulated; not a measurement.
{"formula": "Ca3Pd2Zn3", "space_group": "Cmcm", "property": "optical response and colour of a metal", "method": {"name": "r²SCAN", "program": "dft", "known_error": "In our tests on 21 metals, its reflectance near 633 nm missed the measured one by 4 percentage points in the median, but by 19 to 28 in copper, TiN and AuAl₂, and in an earlier test by 38 in VN."}, "notes": ["The spectrum is that of independent particles, without local fields or spin–orbit coupling. The free electrons' damping isn't calculated, but taken as 0.1 eV. The transitions between bands are smeared by 0.1 eV, and their lifetimes, which would smooth peaks and dips, are left out.", "A reflectance is a flat surface's at normal incidence, and the colour is that of its mirror reflection in daylight. They and ε are means over polarisations. The film is free-standing and has that mean ε, and the sunlight is AM1.5G. The sphere is far smaller than the wavelength, and a value for a range is a mean over photon energy.", "The lowest plasmon is taken as the first energy at which ε₁ rises through zero with an ε₂ under 2, or under 5 if that zero is sharp. The strongest peak of energy loss can lie far higher. Over 8 eV ε₁ often grazes zero, so the plasmon can be many eV wide, and another zero could have counted. Its energy hasn't been tested against measurement."], "values": {"unscreened_plasma_energy_of_free_electrons_eV": 3.74, "least_unscreened_plasma_energy_over_polarisations_eV": 2.79, "polarisation_of_plasmon_and_onset": "along a", "lowest_plasmon_eV": 11.05, "interband_onset_eV": null, "reflectance_percent": {"450 nm": 60, "550 nm": 65, "633 nm": 66, "650 nm": 66}, "permittivity_at_633_nm": {"ε1": -9.8, "ε2": 13}, "interband_ε2": {"0.5 eV": 107, "0.75 eV": 55, "1 eV": 35, "1.25 eV": 23, "1.5 eV": 17, "2 eV": 13, "3 eV": 5.2, "5 eV": 3.5}, "plasmonic_quality_−ε1/ε2_at_633_nm": 0.75, "colour_CIELAB": {"L*": 85, "a*": -1, "b*": 5, "C*": 5}, "sunlight_absorbed_by_an_opaque_piece_percent": 31, "daylight_through_a_10_nm_film_percent": 36, "width_of_hyperbolic_range_eV": 0.0, "absorption_of_a_small_sphere_in_water_um2_per_um3": {"400 to 700 nm": 30, "700 to 1350 nm": 5.0}, "mean_interband_ε2_from_800_to_2500_nm": 42}, "structure": {"cell": {"a": 4.405, "b": 10.428, "c": 15.077}, "sites": [["Ca", "4c", 0, 0.123, 0.25], ["Ca", "8f", 0, 0.413, 0.1049], ["Pd", "8f", 0, 0.2914, 0.6003], ["Zn", "4c", 0, 0.8206, 0.25], ["Zn", "8f", 0, 0.1244, 0.0351]], "relaxed_in": "r²SCAN", "starting_structure": "a calculated one from the Alexandria database"}, "ground_state": {"method": "r²SCAN", "program": "dft", "energy_above_hull_meV_per_atom": 21, "magnetic_order": "none"}, "notes_on_the_results": {"notes": ["The free electrons' plasma energy is 3.74 eV (4.2 along a, 2.8 along b and 4.1 along c). The plasmon is given for light polarised along a, where the crystal conducts best. That polarisation's ε₁ first rises through zero at 6.75 eV, but with an ε₂ of 2.3 that is too damped to count as a plasmon. With such a loss a zero counts only if its width is under a fifth of its energy, and this one's width is 2.87 eV. The lowest zero that is sharp, or has little loss, is the plasmon at 11.05 eV. By axis, the lowest plasmons are: none under 8 eV (a zero at 6.75 eV is too damped) along a, none under 8 eV (a zero at 7.22 eV is too damped) along b and 7.96 eV along c.", "For light polarised along a, the ε₂ of the transitions between bands is already over 1 at 0.3 eV, the lowest energy that is looked at, so no onset is given. A clear window, in which it stays under 1 just above the plasmon, is looked for only where the plasmon lies under 5 eV.", "At 633 nm, by axis, ε is −14 + 10i along a, −6.5 + 15i along b and −9.2 + 14i along c. Depending on the polarisation, it reflects 74% along a, 59% along b and 64% along c, a contrast of 15 points.", "The absorption of a small sphere of it in water has no strong, clear peak between 0.5 and 5 eV, but rises to 105 μm² per μm³ by 5 eV. The sphere's plasmon needs ε₁ near −3.5 and a small ε₂.", "From 6.75 eV to 7.53 eV, ε₁ is negative for one polarisation and positive for another. But to count as hyperbolic it has to be larger in size than ε₂ in both, and no such range is 0.05 eV wide. Within that stretch it comes nearest at 7.08 eV, where ε is 0.27 + 2.6i along a, −0.09 + 2.3i along b and −0.59 + 2.2i along c."]}, "run_times": {"this_property": ["r²SCAN single point with independent-particle optics (16 atoms, 225 k-points, 252 bands, k·p interpolation between the k-points): 77 s on 16 vCPUs (AMD EPYC)."]}}